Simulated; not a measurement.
{"formula": "Zr2CSb", "space_group": "R-3m", "property": "electric field gradients and quadrupole couplings", "method": {"name": "r²SCAN", "program": "dft", "known_error": "In our tests on 74 crystals, 83 quadrupole couplings of various elements lay typically 10% from the measured ones, and within 25% four times in five, though small ones can be far off."}, "notes": ["The gradients are for atoms at rest. Vzz is the tensor's principal value of largest size. A coupling is the size of eQVzz/h, for the isotope's tabulated quadrupole moment Q (Stone, IAEA, INDC(NDS)-0833, 2021).", "Spin–orbit coupling is left out, which can move the gradients at and beside Sb. In our tests it moved some heavy elements' by next to nothing, and Bi's in Bi₂Se₃ by over half."], "caution": "Some of these results are doubtful; see the notes after them.", "structure": {"cell": {"a": 3.472, "c": 21.004}, "sites": [["Zr", "6c", 0, 0, 0.2764], ["C", "3a", 0, 0, 0], ["Sb", "3b", 0, 0, 0.5]], "relaxed_in": "r²SCAN", "starting_structure": "a calculated one from the Alexandria database"}, "values": {"sites": {"Zr": {"Vzz_1e21_V_per_m2": 2.22, "asymmetry": 0.0, "isotope": "91Zr", "quadrupole_coupling_size_MHz": 9.45, "highest_NQR_line_MHz": 2.83}, "C": {"Vzz_1e21_V_per_m2": 0.11, "asymmetry": 0.0}, "Sb": {"Vzz_1e21_V_per_m2": -21.5, "asymmetry": 0.0, "Vzz_axis": "along c", "isotope": "121Sb", "quadrupole_coupling_size_MHz": 282, "highest_NQR_line_MHz": 84.7}}}, "ground_state": {"method": "r²SCAN", "program": "dft", "energy_above_hull_meV_per_atom": 84, "magnetic_order": "none"}, "notes_on_the_results": {"notes": ["By Löwdin's projections, Sb's p orbital along the axis of Vzz holds 1.37 electrons, and the two across it 1.15 each on average. These counts move charge from anions to cations, so they compare only between sites with like neighbours, and to about 0.03 electron. In our tests such counts followed large changes of a gradient, but not always those of about 10%.", "At Zr and C, a coarser mesh of k-points may change the gradient by up to a quarter, or by 0.04 × 10²¹ V/m² where it is small.", "The remaining notes are on the crystal's structure and ground state.", "Another structure of this formula, one from Alexandria in space group P6_3/mmc, lies 70 meV per atom below the crystal."]}, "run_times": {"this_property": ["r²SCAN single point with electric field gradients (4 atoms, 16,384 k-points): 12 s on 16 vCPUs (Intel Xeon).", "r²SCAN single point with electric field gradients (4 atoms, 5,776 k-points): 33 s on 4 vCPUs (Intel Xeon).", "r²SCAN single point (4 atoms, 3,200 k-points): 25 s on 4 vCPUs (Intel Xeon).", "Together these used 7.1 vCPU-minutes."]}}